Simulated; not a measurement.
{"material": "amorphous SiO₂/largely crystalline HfO₂ with an oxide layer of 75% Pr and 25% Zr", "family": "dipole layers between amorphous silica and largely crystalline hafnia", "design": {"dopant": "Zr", "codopant": "Pr", "share": 75}, "added_cations_1e14_per_cm2": {"Pr": 5.44, "Zr": 1.81}, "method": "Learned potentials made this structure. NEP89 quenched the two films, and PET-MAD relaxed them, and then, with every mass set to 25 u, melted the middle of the stack at 5000 K, held it at 3200 K for 4.5 ps, cooled it to 1400 K in 9 ps and then to 100 K, and relaxed it. r²SCAN in our DFT code at 500 eV (PAW, Γ point, dipole correction) then relaxed it for up to 12 steps, towards 0.12 eV/Å. Atoms tagged 0 stayed where the potentials put them, and those tagged 2 moved as one body. The undoped stacks' and crystalline oxides' values were calculated beforehand in our DFT code, with the same PAW files. A threshold shift is the vacuum step of a blank, which is the same stack with a layer of HfO₂, less this stack's. The learned potential is poor for open 4f shells, so it melted La in place of Pr, and only the DFT relaxation tells the two apart. There Pr is trivalent, with its 4f electrons held in the core, so their levels are left out of the gap.", "check_against_measurements": "This method missed its check: for six elements, differences between mean shifts were 0.32 V off, where 0.25 was allowed and predicting no change gives 0.44. That supports a large change's direction, and not its size. The other quantities are unchecked. No measured shift was compared for Pr. No measured shift was compared for Zr.", "limits": "There is no silicon channel, gate metal or fixed charge, and the layer was put at the interface by hand. The potentials have no explicit long-range electrostatics. PET-MAD's energies favour large dipoles more than r²SCAN's do, so it probably exaggerates differences between layers. The slab's free faces can set its gap. The melt's height is fixed by an assumed volume for each oxide, which the added thickness mostly repeats.", "note": "This is one small glass. Its step scatters from glass to glass by 0.6 to 1.2 V, depending on the layer, so only the mean of many is a prediction. A state's shares are as our DFT code divides it among the atoms, and another division would give other shares.", "caution": "Some of these results are doubtful; see the notes after them.", "zero_of_the_shifts": "The blank only adds HfO₂ to HfO₂, which should shift nothing, yet its vacuum step lies 0.26 ± 0.05 V from that of the stack with no layer, for an unknown cause. So the zero of these shifts is unsure by about that much, and those from the blank were mostly more negative than the measured ones.", "threshold_shift_of_all_cells_V": {"mean": -0.411, "standard_error": 0.062, "cells": 128, "mean_from_the_stack_with_no_layer": -0.146}, "r2SCAN": {"vacuum_step_hafnia_less_silica_eV": -1.838, "slab_gap_eV": 3.706, "highest_filled_state_shares": {"Si": 0.03, "O": 0.95, "Hf": 0.0, "Zr": 0.0, "Pr": 0.02}, "lowest_empty_state_shares": {"Si": 0.0, "O": 0.46, "Hf": 0.53, "Zr": 0.0, "Pr": 0.0}, "threshold_shift_V": -0.075, "largest_force_left_eV_per_angstrom": 0.373, "dopants": {"Pr": {"effective_coordination_number": 6.18, "oxygen_bond_angstrom": 2.459, "share_of_its_oxygens_on_Si": 0.49, "share_of_its_oxygens_on_Hf": 0.69}, "Zr": {"effective_coordination_number": 5.32, "oxygen_bond_angstrom": 2.116, "share_of_its_oxygens_on_Si": 0.67, "share_of_its_oxygens_on_Hf": 0.42}}, "Si_O_Si_bridges": 37, "oxygens_on_one_Si": 22, "O_O_bonds": 0}, "structure_from_the_learned_potentials": {"cell_angstrom": [10.5, 10.5, 29.0], "elements": "Si Si O O O O Si Si O Si Si Si O O Si O O O O O Si Si Si O Si Si O O Si Si O Si O O O O O Si Si O O O O O O O O O O O Si O Si O O O Si O O O Si O O O O O O O O Si Si O O O O O O O O Hf Hf O Hf Hf O O Hf O O Hf Hf O O O Hf O O O O O O O Hf O O Hf Hf Hf Hf O O Hf Hf O O O Hf Hf O O O O O O Hf O O Hf Hf O O O O Hf O O Hf O O O Hf O Hf O Zr Pr O Pr Pr O Pr O O O O O O O O Pr O Pr O O Zr", "tags": "010100010111011111010101011000001110111100011011101101011010000110011010122222112222222112211212121211111112222112212221112122121212211111221111111111111111111111111", "positions_angstrom": [[0.085, 1.847, 6.081], [1.006, 8.097, 9.144], [5.733, 1.923, 8.744], [1.693, 2.626, 11.312], [9.48, 2.924, 5.45], [9.494, 8.159, 6.021], [8.336, 3.964, 6.077], [3.745, 9.746, 12.249], [6.788, 7.422, 5.791], [2.895, 3.744, 11.068], [6.821, 1.325, 9.77], [6.754, 2.161, 13.007], [6.843, 3.628, 5.502], [0.287, 6.796, 12.235], [5.548, 9.132, 10.254], [3.93, 3.857, 12.284], [7.792, 6.27, 10.339], [2.906, 9.933, 15.752], [8.656, 5.58, 5.972], [6.428, 6.57, 14.755], [0.212, 9.227, 6.372], [0.061, 2.892, 11.246], [4.4, 2.756, 8.349], [10.069, 3.383, 9.795], [8.275, 7.118, 6.453], [8.81, 7.296, 9.524], [1.3, 8.785, 10.574], [4.267, 8.167, 5.01], [3.259, 9.254, 5.76], [3.869, 7.798, 8.128], [1.657, 8.867, 5.649], [5.261, 3.991, 5.763], [0.898, 8.632, 17.14], [10.377, 6.899, 9.248], [1.882, 7.526, 14.477], [4.216, 2.88, 5.138], [3.655, 5.64, 14.867], [1.477, 10.035, 16.605], [7.838, 7.287, 14.346], [3.638, 3.366, 9.656], [1.594, 2.156, 5.532], [10.28, 0.24, 5.885], [2.362, 7.375, 8.556], [4.959, 8.015, 9.289], [10.451, 9.748, 13.254], [8.092, 7.309, 8.073], [8.309, 1.621, 9.227], [2.473, 0.1, 12.834], [1.127, 5.64, 16.237], [3.715, 9.208, 7.33], [2.014, 5.962, 14.892], [7.696, 1.121, 13.795], [5.203, 6.975, 5.689], [6.748, 1.716, 11.381], [8.313, 3.641, 7.657], [6.31, 8.293, 11.431], [6.934, 6.736, 11.632], [0.012, 2.103, 7.683], [8.857, 8.679, 10.319], [4.516, 6.73, 7.129], [3.172, 1.799, 5.809], [5.078, 5.465, 5.063], [3.427, 1.845, 7.42], [1.998, 5.123, 11.102], [9.965, 1.566, 11.943], [3.462, 0.288, 5.252], [4.916, 3.97, 7.375], [5.247, 2.207, 13.68], [6.642, 10.204, 9.729], [9.313, 2.744, 8.551], [0.85, 5.316, 12.269], [0.502, 9.185, 7.991], [3.392, 3.965, 17.924], [4.423, 4.289, 22.178], [1.946, 2.534, 23.935], [4.755, 6.039, 23.989], [10.005, 2.532, 23.99], [1.946, 6.036, 23.936], [6.011, 6.916, 19.258], [10.02, 7.062, 16.954], [3.312, 9.536, 22.462], [7.195, 9.538, 23.934], [5.9, 7.785, 23.564], [0.649, 4.281, 23.565], [4.423, 0.787, 22.178], [1.895, 7.787, 21.977], [0.648, 7.782, 23.564], [6.279, 9.461, 18.585], [4.863, 10.014, 13.378], [0.651, 0.782, 23.565], [8.563, 9.535, 22.462], [9.856, 7.339, 19.079], [8.867, 5.458, 17.495], [9.675, 0.783, 22.177], [3.898, 0.957, 14.553], [7.145, 7.782, 21.977], [4.328, 10.073, 10.787], [1.946, 9.534, 23.935], [4.419, 0.971, 19.063], [7.197, 6.038, 23.937], [1.891, 0.648, 17.803], [3.364, 9.331, 20.307], [6.182, 5.16, 20.276], [2.845, 2.626, 20.345], [4.051, 8.342, 17.528], [4.094, 7.679, 19.349], [9.181, 4.06, 18.968], [3.312, 6.038, 22.463], [5.898, 0.785, 23.565], [4.754, 9.535, 23.989], [7.193, 2.534, 23.934], [7.802, 8.027, 19.129], [1.29, 8.422, 12.569], [10.006, 6.033, 23.987], [1.895, 4.285, 21.979], [2.241, 2.079, 14.54], [8.562, 2.532, 22.463], [8.563, 6.033, 22.462], [4.752, 2.539, 23.99], [8.35, 9.496, 20.318], [2.194, 6.838, 19.302], [8.072, 6.998, 12.757], [9.673, 4.281, 22.178], [8.526, 2.672, 20.312], [3.312, 2.538, 22.462], [7.145, 0.784, 21.978], [3.35, 8.194, 12.444], [5.898, 4.286, 23.566], [5.211, 3.07, 17.282], [7.143, 4.287, 21.979], [8.122, 5.806, 20.241], [1.895, 0.788, 21.977], [9.674, 7.784, 22.175], [0.835, 8.097, 20.082], [0.655, 4.161, 19.002], [4.082, 5.743, 20.337], [2.494, 0.681, 19.756], [5.655, 9.993, 15.709], [4.424, 7.787, 22.176], [10.005, 9.533, 23.989], [4.769, 10.296, 17.425], [0.844, 9.97, 19.905], [2.508, 4.474, 19.574], [8.452, 8.403, 17.24], [5.191, 4.582, 13.678], [7.955, 0.014, 15.968], [9.103, 6.615, 15.132], [1.156, 2.909, 16.555], [6.933, 0.996, 19.667], [0.362, 0.36, 15.733], [8.404, 9.86, 12.117], [6.514, 1.462, 17.373], [4.093, 1.665, 16.417], [5.942, 3.995, 15.744], [10.19, 4.2, 12.133], [7.855, 8.895, 14.372], [1.446, 4.976, 13.74], [5.74, 5.832, 12.18], [7.139, 3.724, 13.263], [8.419, 4.177, 15.405], [10.152, 2.692, 14.744], [4.445, 8.006, 14.869], [6.227, 3.758, 18.986], [9.298, 2.877, 17.385], [0.59, 1.206, 13.732]]}, "structure_after_r2SCAN": {"cell_angstrom": [10.5, 10.5, 29.0], "elements": "Si Si O O O O Si Si O Si Si Si O O Si O O O O O Si Si Si O Si Si O O Si Si O Si O O O O O Si Si O O O O O O O O O O O Si O Si O O O Si O O O Si O O O O O O O O Si Si O O O O O O O O Hf Hf O Hf Hf O O Hf O O Hf Hf O O O Hf O O O O O O O Hf O O Hf Hf Hf Hf O O Hf Hf O O O Hf Hf O O O O O O Hf O O Hf Hf O O O O Hf O O Hf O O O Hf O Hf O Zr Pr O Pr Pr O Pr O O O O O O O O Pr O Pr O O Zr", "tags": "010100010111011111010101011000001110111100011011101101011010000110011010122222112222222112211212121211111112222112212221112122121212211111221111111111111111111111111", "positions_angstrom": [[0.085, 1.847, 6.081], [1.015, 8.102, 9.137], [5.733, 1.923, 8.744], [1.696, 2.679, 11.404], [9.48, 2.924, 5.45], [9.494, 8.159, 6.021], [8.336, 3.964, 6.077], [3.926, 9.737, 12.254], [6.788, 7.422, 5.791], [2.922, 3.777, 11.062], [6.85, 1.294, 9.702], [6.915, 2.206, 12.9], [6.843, 3.628, 5.502], [0.406, 6.89, 12.228], [5.672, 9.082, 10.218], [3.965, 3.914, 12.26], [7.851, 6.194, 10.264], [3.241, 9.981, 15.615], [8.656, 5.58, 5.972], [6.721, 6.65, 14.732], [0.212, 9.227, 6.372], [0.062, 2.994, 11.229], [4.4, 2.756, 8.349], [10.067, 3.44, 9.773], [8.275, 7.118, 6.453], [8.864, 7.246, 9.487], [1.349, 8.814, 10.554], [4.267, 8.167, 5.01], [3.259, 9.254, 5.76], [3.869, 7.798, 8.128], [1.657, 8.867, 5.649], [5.261, 3.991, 5.763], [1.441, 8.776, 17.309], [10.43, 6.861, 9.22], [1.935, 7.575, 14.518], [4.216, 2.88, 5.138], [3.862, 5.71, 14.741], [1.884, 10.159, 16.544], [8.114, 7.303, 14.193], [3.631, 3.335, 9.66], [1.594, 2.156, 5.532], [10.28, 0.24, 5.885], [2.362, 7.375, 8.556], [4.983, 7.999, 9.282], [10.624, 9.908, 13.16], [8.092, 7.309, 8.073], [8.346, 1.589, 9.188], [2.671, 0.166, 12.756], [1.427, 5.596, 16.166], [3.715, 9.208, 7.33], [2.229, 6.001, 14.788], [7.809, 1.146, 13.686], [5.203, 6.975, 5.689], [6.852, 1.676, 11.311], [8.313, 3.641, 7.657], [6.468, 8.265, 11.392], [7.06, 6.689, 11.579], [0.012, 2.103, 7.683], [8.938, 8.626, 10.265], [4.516, 6.73, 7.129], [3.172, 1.799, 5.809], [5.078, 5.465, 5.063], [3.427, 1.845, 7.42], [2.023, 5.148, 11.012], [9.979, 1.65, 11.885], [3.462, 0.288, 5.252], [4.916, 3.97, 7.375], [5.39, 2.297, 13.505], [6.73, 10.169, 9.643], [9.313, 2.744, 8.551], [0.927, 5.397, 12.215], [0.502, 9.185, 7.991], [3.816, 3.971, 17.657], [5.002, 4.452, 21.904], [2.525, 2.697, 23.662], [5.334, 6.202, 23.716], [10.584, 2.695, 23.716], [2.525, 6.199, 23.662], [6.618, 6.853, 18.893], [10.432, 7.131, 16.752], [3.891, 9.699, 22.189], [7.774, 9.7, 23.66], [6.479, 7.948, 23.29], [1.228, 4.444, 23.291], [5.002, 0.95, 21.905], [2.474, 7.95, 21.703], [1.227, 7.946, 23.29], [6.517, 9.366, 18.749], [5.035, 10.026, 13.394], [1.23, 0.945, 23.291], [9.142, 9.698, 22.188], [10.425, 7.404, 18.909], [9.255, 5.656, 17.366], [10.254, 0.946, 21.904], [4.038, 1.067, 14.384], [7.724, 7.945, 21.703], [4.503, 10.059, 10.797], [2.525, 9.697, 23.662], [4.98, 1.225, 18.734], [7.776, 6.201, 23.663], [2.319, 0.892, 17.597], [3.863, 9.501, 19.992], [6.672, 5.189, 20.028], [3.449, 2.826, 20.113], [4.497, 8.366, 17.308], [4.82, 7.835, 19.13], [9.687, 4.272, 18.85], [3.89, 6.201, 22.189], [6.477, 0.948, 23.291], [5.333, 9.698, 23.715], [7.772, 2.697, 23.66], [8.358, 8.037, 18.997], [1.422, 8.499, 12.556], [10.585, 6.196, 23.713], [2.474, 4.448, 21.706], [2.427, 2.195, 14.487], [9.141, 2.695, 22.19], [9.141, 6.196, 22.188], [5.331, 2.702, 23.717], [8.905, 9.639, 20.036], [2.835, 6.884, 19.037], [8.239, 6.777, 12.667], [10.252, 4.444, 21.905], [9.062, 2.802, 20.084], [3.891, 2.7, 22.188], [7.724, 0.948, 21.704], [3.467, 8.212, 12.467], [6.476, 4.45, 23.292], [5.576, 2.97, 17.219], [7.721, 4.45, 21.706], [8.656, 5.926, 20.018], [2.474, 0.95, 21.704], [10.252, 7.947, 21.901], [1.526, 8.35, 19.536], [1.156, 4.229, 18.802], [4.687, 5.873, 20.092], [3.05, 0.893, 19.531], [6.304, 9.634, 15.697], [5.003, 7.95, 21.902], [10.584, 9.696, 23.715], [5.378, 10.28, 17.235], [1.367, 10.248, 19.726], [3.019, 4.677, 19.289], [8.933, 8.541, 17.117], [5.338, 4.575, 13.59], [8.486, 0.032, 15.679], [9.397, 6.663, 14.995], [1.369, 2.99, 16.471], [7.559, 1.051, 19.406], [0.673, 0.324, 15.67], [8.589, 10.014, 11.943], [7.075, 1.305, 17.138], [4.677, 1.543, 16.159], [6.248, 3.963, 15.675], [10.232, 4.309, 12.116], [8.241, 8.893, 14.048], [1.601, 5.037, 13.65], [5.82, 5.844, 12.132], [7.323, 3.757, 13.145], [8.61, 4.287, 15.308], [10.252, 2.626, 14.651], [4.754, 8.025, 14.857], [6.721, 3.724, 18.81], [9.626, 3.105, 17.254], [0.792, 1.319, 13.578]]}, "notes_on_the_results": {"known_limit": "Where our DFT code holds a lanthanide's 4f shell in the core, it uses pslibrary's PAW files with an added f projector. That projector was set by agreement with VASP, so a repeat in VASP isn't wholly independent. "}, "run_times": ["melt and quench of 2 cells with the learned potential PET-MAD, 64 runs (165 atoms): 2,134 to 5,197 s each on 4 vCPUs (AMD EPYC, Intel Xeon).", "r²SCAN relaxation in our DFT code, 128 runs (165 atoms): 143 to 984 s each on 16 vCPUs (AMD EPYC, Intel Xeon).", "HSE06 single point in our DFT code, 4 runs (165 atoms): 661 to 1,002 s each on 16 vCPUs (AMD EPYC, Intel Xeon)."]}